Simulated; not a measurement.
{"formula": "NiCu", "space_group": "P4/nmm", "property": "Bader charges", "method": {"name": "r²SCAN, with Bader's analysis of the density", "program": "our DFT code", "known_error": "In our tests on over 100 crystals, our DFT code's and VASP's mean charges of an element differed by 0.01 e in the median, and by about 0.3 e at most, in perchlorates, where our DFT code's match a calculation with all the electrons."}, "notes": ["A Bader charge is not an oxidation state: in a salt it's usually smaller, and in an alloy it also counts how the atoms share the space.", "Our own script averages the atoms' charges, and gives any maximum of the density on a bond between two like atoms of a non-metal or metalloid to those atoms.", "Electrons between the atoms, as in an electride, count as an atom's unless the density has a maximum there.", "The remaining notes are on the crystal's structure and ground state.", "r²SCAN can give a metal moments that are too large, or that the real one lacks, and can choose the wrong order."], "caution": "The crystal's structure or ground state is in some doubt; see the notes after the results.", "values": {"mean_charges_e": {"Ni": -0.01, "Cu": 0.01}, "mean_basin_volumes_Å3": {"Ni": 10.8, "Cu": 11.1}}, "structure": {"origin_choice": 2, "cell": {"a": 2.489, "c": 7.073}, "sites": [["Ni", "2c", 0.25, 0.25, 0.1176], ["Cu", "2c", 0.25, 0.25, 0.629]], "relaxed_in": "r²SCAN", "starting_structure": "a calculated one from the Alexandria database"}, "ground_state": {"method": "r²SCAN", "program": "our DFT code", "energy_above_hull_meV_per_atom": 30, "magnetic_order": "ferromagnetic", "kind_of_order_is_decided_in_this_method": false}, "notes_on_the_results": {"notes": ["The remaining notes are on the crystal's structure and ground state.", "The magnetic order is undecided, since the lowest states are too close to rank with confidence."]}, "run_times": {"this_property": ["Our DFT code, r²SCAN single point with Bader charges (4 atoms, 4,704 k-points, spin-polarised): 65 s on 4 vCPUs (AMD EPYC)."]}}